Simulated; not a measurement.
{"formula": "Pr2BiO2", "space_group": "I4/mmm", "property": "surface energy and work function", "of": {"face": "(1 0 3)", "termination": "O, with Pr2Bi at 0.77 Å beneath it as cut"}, "method": {"name": "r²SCAN on a slab", "program": "our DFT code", "known_error": "In our r²SCAN tests, work functions were 0.2 eV too low on average and up to 0.7 (37 faces of 16 crystals), and five elements' mean surface energies within 21% of measurement; compounds' are untested."}, "notes": ["The surface stress is rough: in our test on one face of a metal, it went from 0.8 to 1.9 N/m with the mesh and the thickness.", "The cut breaks 10.6 Pr–Bi (3.68 Å), 5.3 Pr–O (2.35 Å) and 5.3 Pr–Pr (3.74 Å) bonds per nm², for the two new faces together.", "The slab is bare and stoichiometric. A learned potential (PET-OMat) chose its cut and starting positions, from which r²SCAN relaxed it. A reconstruction may have been missed, and no other thickness was tried.", "The values leave out spin–orbit coupling.", "The remaining notes are on the crystal's structure and ground state.", "Pr is calculated as trivalent, with its 4f electrons held in the core, so their moment and levels are left out. Its PAW file is pslibrary's, regenerated with an added f projector that was set by agreement with VASP.", "The ground state's values with spin–orbit coupling are our DFT code's without it, plus the changes that VASP finds in r²SCAN, since our DFT code can't add it with our PAW files that hold 4f electrons in the core."], "structure": {"cell": {"a": 4.046, "c": 14.095}, "sites": [["Pr", "4e", 0, 0, 0.3353], ["Bi", "2a", 0, 0, 0], ["O", "4d", 0, 0.5, 0.25]], "relaxed_in": "r²SCAN", "starting_structure": "a calculated one from the Materials Project", "slab": {"atoms": 25, "thickness_A": 15.3, "surface_cell": {"a": 4.05, "b": 9.52, "gamma": 102.3}}}, "values": {"surface_energy_J_per_m2": 0.77, "work_function_eV": 3.55, "tensile_surface_stress_averaged_over_directions_N_per_m": 1.5, "outer_atoms_move_out_from_slab_middle_A": {"O": -0.01}}, "ground_state": {"method": "r²SCAN", "program": "our DFT code", "energy_above_hull_meV_per_atom": 0, "magnetic_order_without_4f_moments": "none"}, "run_times": {"this_property": ["The learned potential PET-OMat, first guess at the structure, which DFT may not use (5 atoms): 12 s on 4 vCPUs (AMD EPYC).", "The learned potential PET-OMat, screening and relaxations of candidate slabs, 3 runs (at most 112 atoms): from 28 s (1 face) to 2.6 min (12 faces) on 16 vCPUs (Intel Xeon), summing to 3.6 min.", "Our DFT code, r²SCAN relaxation in a fixed cell (25 atoms, 36 k-points, cell with vacuum, 9 steps): 2.2 min on 4 vCPUs (AMD EPYC 9R45).", "Our DFT code, r²SCAN relaxation in a fixed cell, 3 runs (cell with vacuum): from 33 s (20 atoms, 45 k-points, 6 steps) to 75 s (40 atoms, 25 k-points, 5 steps) on 16 vCPUs (Intel Xeon), summing to 2.9 min.", "Our DFT code, r²SCAN single point, 4 runs (cell with vacuum): from 34 s (20 atoms, 98 k-points) to 3.1 min (40 atoms, 56 k-points) on 16 vCPUs, summing to 5.4 min.", "Our DFT code, r²SCAN single point, 2 runs: 40 s (5 atoms, 1,848 k-points) and 2.1 min (10 atoms, 980 k-points) on 4 vCPUs.", "Our DFT code, r²SCAN single point (10 atoms, 952 k-points): 4 s on one H100 GPU.", "Together these used 3.5 vCPU-hours and 4 s of an H100.", "These runs were for 4 cuts of its faces together."]}}